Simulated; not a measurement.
{"formula": "Fe3Ni2Pd3", "space_group": "Pmmm", "property": "relaxed structure and formation energy", "method": {"name": "r²SCAN", "program": "dft", "known_error": "On magnetic metals in our tests, it missed measured formation enthalpies by 0.08 eV per atom and volumes by 2% on average. Its competing phases and elements may have used any of our builds. Put on one zero, their energies agreed within 0.13 meV per atom in nine of ten, but about one magnetic run in fifty ended in another state."}, "notes": ["A learned potential took the relaxation's first steps, and DFT finished it. No distortion of lower symmetry was looked for, except any that an order of spins or orbitals brings, so the crystal may be unstable against one.", "The hull is built from a list of measured and predicted phases of these elements, in the same method. Most of those were relaxed by a learned potential and then loosely by DFT, which in a few left the potential's cell as it was.", "In our tests the cohesive energies of 22 transition metals missed by 0.4 eV per atom on average, and a compound carries its elements' errors in proportion.", "The states at the Fermi level are averaged over about 0.1 eV.", "A label such as Fe1 counts that element's sites, in the structure's order.", "The formation energy is relative to ferromagnetic bcc Fe, ferromagnetic fcc Ni and fcc Pd (ferromagnetic in r²SCAN, unlike the real metal; the moments lower that metal by about 10 meV per Pd atom).", "Our list of phases has no other structure of this formula, so none was compared.", "r²SCAN puts the magnetic metals Cr, Fe and Co too low in energy beside many of their compounds, so one that has been made can seem unstable, most of all where that element is among its competing phases. In our tests, the formation energies of CoSb, Co₂P, Zr₂Co, HfCo₂, FeGe, FeSi and Cr₃Si lay about 0.1 to 0.2 eV per atom above measured ones, but those of Pt's alloys with Cr or Fe (CrPt₃, FePt, FePt₃ and Fe₃Pt) lay about as far below.", "r²SCAN can give a metal moments that are too large, or that the real one lacks, and can choose the wrong order."], "values": {"formation_energy_eV_per_atom": -0.1, "energy_above_hull_meV_per_atom": 39, "cohesive_energy_eV_per_atom": 4.55, "band_gap_eV": 0.0, "states_at_fermi_level_per_eV_per_atom": 0.54, "unenhanced_sommerfeld_coefficient_mJ_per_K2_per_mol_of_atoms": 1.28, "density_g_per_cm3": 9.74, "volume_Å3_per_atom": 12.88, "magnetic_order": "ferromagnetic", "kind_of_order_is_decided_in_this_method": true, "net_moment_μB_per_formula_unit": 11.82, "dimensions_of_bonding": 3, "is_polar": false, "nearest_neighbours_Å": {"Fe–Ni": 2.57, "Fe–Pd": 2.59}, "neighbours": {"Fe1": "4 Pd at 2.59 Å, 4 Fe at 2.61 Å and 4 Ni at 2.62 Å [cuboctahedron]", "Fe2": "8 Pd (4 at 2.61 and 4 at 2.66 Å) and 4 Ni at 2.71 Å [cuboctahedron]", "Fe3": "4 Ni at 2.57 Å, 4 Fe at 2.61 Å and 4 Pd at 2.63 Å [cuboctahedron]", "Ni": "6 Fe (2 at 2.57, 2 at 2.62 and 2 at 2.71 Å) and 6 Pd (4 at 2.61 and 2 at 2.67 Å) [cuboctahedron]", "Pd1": "4 Fe at 2.61 Å, 4 Ni at 2.67 Å and 4 Pd at 2.70 Å [cuboctahedron]", "Pd2": "6 Fe (2 at 2.59, 2 at 2.63 and 2 at 2.66 Å), 4 Ni at 2.61 Å and 2 Pd at 2.70 Å [cuboctahedron]"}, "shortest_distances_of_other_pairs_Å": {"Ni–Ni": 3.63}, "lowest_mixture_of_other_formulas": [{"formula": "FePd2", "space_group": "I4/mmm", "share_of_atoms": 0.562, "formation_energy_eV_per_atom": -0.161, "structure_is_from": "Alexandria"}, {"formula": "FeNi", "space_group": "P4/mmm", "share_of_atoms": 0.312, "formation_energy_eV_per_atom": -0.105, "structure_is_from": "the Materials Project"}, {"formula": "FeNi3", "space_group": "Pm-3m", "share_of_atoms": 0.125, "formation_energy_eV_per_atom": -0.13, "structure_is_from": "the Materials Project"}], "energy_above_that_mixture_meV_per_atom": 39}, "structure": {"cell": {"a": 3.629, "b": 3.752, "c": 7.568}, "sites": [["Fe", "1a", 0, 0, 0], ["Fe", "1c", 0, 0, 0.5], ["Fe", "1f", 0.5, 0.5, 0], ["Ni", "2r", 0, 0.5, 0.2412], ["Pd", "1h", 0.5, 0.5, 0.5], ["Pd", "2s", 0.5, 0, 0.2435]], "relaxed_in": "r²SCAN", "before_relaxation": {"source": "a calculated one from the Alexandria database", "space_group": "Pmmm", "cell": {"a": 3.682, "b": 3.778, "c": 7.594}, "sites": [["Fe", "1a", 0, 0, 0], ["Fe", "1c", 0, 0, 0.5], ["Fe", "1f", 0.5, 0.5, 0], ["Ni", "2r", 0, 0.5, 0.2393], ["Pd", "1h", 0.5, 0.5, 0.5], ["Pd", "2s", 0.5, 0, 0.2421]]}}, "run_times": {"relaxation_and_ground_state": ["The learned potential PET-OMat, first guess at the structure, which DFT may not use (8 atoms): 7 s on 4 vCPUs (Intel Xeon).", "r²SCAN single point, 10 runs (8 atoms): from 7 s (100 k-points, spin-polarised) to 21 s (294 k-points, spin-polarised, light settings) on 4 vCPUs (AMD EPYC), summing to 2.8 min.", "r²SCAN single point, 13 runs (spin-polarised): from 12 s (16 atoms, 160 k-points, light settings) to 34 s (16 atoms, 462 k-points) on 16 vCPUs (AMD EPYC), summing to 4.3 min.", "r²SCAN relaxation, 4 runs (spin-polarised): from 15 s (8 atoms, 392 k-points, 6 steps) to 49 s (16 atoms, 192 k-points, 7 steps) on 16 vCPUs (AMD EPYC), summing to 2.1 min.", "r²SCAN single point with band energies (8 atoms, 880 k-points, bands at 373 k-points, spin-polarised): 29 s on 16 vCPUs (AMD EPYC).", "Together these used 2.0 vCPU-hours."]}}